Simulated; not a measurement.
{"formula": "CmIrH6", "space_group": "R-3m", "property": "Mössbauer parameters", "of": {"nucleus": "193Ir"}, "method": {"name": "r²SCAN", "program": "dft", "known_error": "These runs use the DFT code's usual PAW data, as the ground state did."}, "notes": ["The hyperfine field rests on the calculated magnetic order, leaves out its orbital and dipolar parts, which can be as large, and isn't given as a value. It has hardly been tested at this nucleus, and may be several times off.", "Spin–orbit coupling is left out, which can move the gradients at and beside Cm and Ir. In our tests it moved some heavy elements' by next to nothing, and Bi's in Bi₂Se₃ by over half.", "The gradients are those of the magnetic state, whose order, uneven filling of the orbitals or slight distortion can give a site a gradient or an asymmetry that the structure's symmetry forbids.", "The remaining notes are on the crystal's structure and ground state.", "Nearly all the compounds of Cm from which the hull is built are copies of like elements' compounds, so a missing competing phase is likelier than usual.", "The gap in r²SCAN is typically 20 to 30% too narrow, by our tests.", "With spin–orbit coupling a gap in r²SCAN is usually too narrow, so it needn't be nearer the real one than the gap without.", "r²SCAN can choose the wrong magnetic order, or give one to a crystal that really has none."], "structure": {"cell": {"a": 4.536, "c": 11.808}, "sites": [["Cm", "3a", 0, 0, 0], ["Ir", "3b", 0, 0, 0.5], ["H", "18h", 0.1585, 0.8415, 0.244]], "relaxed_in": "r²SCAN", "starting_structure": "a guess, made by putting other elements into another crystal's structure, with its cell estimated from like compounds, by learned potentials and a fit to DFT's volumes"}, "values": {"sites": {"Ir": {"isomer_shift_mm_per_s": 0.77, "quadrupole_splitting_mm_per_s": -0.21, "Vzz_1e21_V_per_m2": -1.34, "asymmetry": 0.01, "Vzz_axis": "along c", "contact_hyperfine_field_T": null}}}, "ground_state": {"method": "r²SCAN", "program": "dft", "energy_above_hull_meV_per_atom": 0, "magnetic_order": "antiferromagnetic"}, "notes_on_the_results": {"notes": ["The parameters are for atoms at rest. Velocities are for the γ ray of 73 keV. The splitting has the sign of eQVzz, for the ground level's tabulated quadrupole moment Q of +751 mb (Stone, IAEA, INDC(NDS)-0833, 2021).", "At Ir the calculation gives a contact hyperfine field of size 6.1 T.", "By Löwdin's projections in the DFT code, Ir's d orbitals hold 7.96 electrons, and dxy + dx²−y² − (dxz + dyz)/2 − dz² is −0.03, with z along the axis of Vzz. These counts move charge from anions to cations, so they compare only between sites with like neighbours, and to about 0.03 electron. A positive imbalance makes Vzz more positive, but uneven p orbitals, which aren't counted, often outweigh it.", "The isomer shift is against Ir metal, from the density at the nucleus by a straight line that is fitted to the measured shifts of 7 sites. So few sites make the known error itself unsure, and five of them are complex ions, which we calculated in salts of our own choice."]}, "run_times": {"this_property": ["r²SCAN single point with electric field gradients (16 atoms, 256 k-points, spin-polarised): 31 s on 4 vCPUs (Intel Xeon).", "r²SCAN single point (16 atoms, 256 k-points, spin-polarised): 15 s on 16 vCPUs (Intel Xeon).", "Together these used 6.1 vCPU-minutes."]}}